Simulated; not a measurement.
{"material": "amorphous Sb₅₆Se₄₄", "nominal_atomic_percent": {"Sb": 56.0, "Se": 44.0}, "how_its_cells_were_made": "A learned potential (a NEP) cooled 6 melts of about 100 atoms (starting temperature 1200 K) at 0.7 K/ps, under 0.3 GPa, and another, PET-MAD, annealed them. VASP, in r²SCAN+rVV10 without spin, then relaxed each glass's atoms and volume at 0 K. The melts were cooled under a load, which was chosen to bring six trial glasses near their measured densities. So fast a quench leaves more disorder than a real glass has, and the composition may really crystallise or unmix.", "cell": "Number 3 of 6. One cell's values scatter about the glass's.", "atoms_in_the_cell": {"Sb": 56, "Se": 44}, "structure": {"method": "A learned potential's quench, last relaxed in r²SCAN+rVV10 by our DFT code.", "cubic_cell_side_angstrom": 14.562, "positions_angstrom": {"Sb": [[7.77, 5.43, 10.53], [9.49, 13.8, 10.67], [7.96, 0.69, 6.37], [14.18, 3.08, 5.35], [11.97, 2.92, 2.46], [13.31, 12.76, 7.86], [0.04, 11.41, 14.11], [10.34, 13.15, 3.59], [13.56, 8.05, 10.37], [1.62, 13.85, 11.19], [3.78, 0.04, 2.57], [11.54, 10.37, 12.21], [0.11, 3.97, 11.11], [0.04, 0.22, 2.09], [9.53, 10.93, 1.78], [9.09, 11.82, 7.34], [8.58, 9.19, 13.16], [9.63, 12.44, 13.27], [8.84, 9.03, 3.87], [5.48, 13.08, 12.13], [9.76, 1.03, 2.15], [11.63, 2.13, 8.21], [5.45, 3.38, 3.07], [5.29, 11.22, 7.64], [13.82, 6.93, 1.18], [9.74, 5.37, 7.19], [4.09, 12.87, 4.87], [3.17, 5.25, 6.06], [5.41, 7.41, 0.02], [5.63, 4.33, 7.37], [3.55, 12.81, 0.27], [11.71, 14.37, 13.92], [0.66, 7.27, 4.65], [12.5, 8.0, 7.61], [13.22, 12.76, 11.99], [4.94, 10.59, 3.27], [10.87, 6.84, 1.44], [2.09, 10.62, 12.2], [5.98, 7.53, 4.58], [7.26, 0.32, 13.65], [2.48, 2.53, 5.33], [4.63, 0.85, 8.7], [8.15, 9.39, 10.25], [2.61, 2.78, 2.44], [8.59, 2.58, 4.28], [10.96, 4.01, 11.28], [1.72, 7.82, 13.13], [12.97, 11.41, 5.34], [5.12, 2.33, 13.99], [3.59, 4.81, 11.03], [0.95, 14.23, 6.52], [3.02, 8.6, 8.88], [5.94, 10.16, 13.8], [2.28, 10.78, 1.99], [6.8, 11.83, 1.42], [0.74, 10.26, 9.7]], "Se": [[3.9, 0.55, 11.49], [1.53, 12.28, 4.74], [7.93, 13.08, 4.84], [13.69, 2.14, 0.61], [0.98, 6.3, 10.15], [3.09, 2.92, 8.73], [14.23, 2.18, 7.83], [12.72, 9.54, 14.43], [4.14, 7.34, 12.16], [6.41, 4.16, 0.79], [6.19, 0.81, 2.31], [7.68, 6.72, 13.21], [0.38, 5.22, 2.91], [10.3, 4.34, 1.04], [5.44, 1.25, 6.04], [7.32, 5.41, 5.56], [1.46, 14.08, 13.94], [8.57, 3.54, 8.6], [12.0, 4.95, 9.04], [3.62, 9.56, 6.5], [9.61, 7.22, 9.92], [13.42, 0.68, 4.42], [7.32, 7.37, 2.35], [7.14, 12.71, 10.08], [8.33, 1.39, 11.55], [13.89, 8.79, 3.0], [10.72, 3.57, 5.47], [4.01, 6.04, 3.68], [12.04, 1.65, 10.83], [10.34, 10.64, 9.51], [5.76, 6.38, 9.06], [2.71, 8.37, 0.97], [10.68, 10.28, 5.9], [12.62, 13.06, 1.49], [13.62, 6.01, 6.34], [11.27, 14.22, 7.18], [7.43, 9.8, 7.1], [14.38, 9.49, 6.53], [4.69, 10.24, 9.99], [5.71, 3.48, 11.75], [12.9, 4.87, 12.78], [10.68, 7.21, 3.99], [2.03, 3.83, 12.9], [2.81, 13.47, 8.38]]}}, "density": {"method": "The volume that VASP's r²SCAN+rVV10 gave after the learned potential's quench.", "known_error": "It was about 4% under the measured density in 32 chalcogenide glasses and films.", "g_per_cm3": 5.54}, "thermal_conductivity": {"method": "Calculated by the harmonic theory of Allen and Feldman, in r²SCAN+rVV10 without spin, by our plane-wave PAW DFT code. That relaxed the cell's atoms again at its volume, to 0.003 eV/Å, and found its force constants by perturbation theory, at 300 eV and Γ. They were interpolated to 4×4×4 wavevectors. The long-ranged forces of the Born charges are left out in this cell, where the filled and empty levels at that k-point, which may be a defect's, lie within 0.5 eV, and the levels there are smeared by 0.05 eV. A mode's diffusivity sums its couplings to the others by the heat flux, and we gave that sum's delta function a Gaussian's standard deviation of 0.33 meV, which is four spacings of the lower half of the modes. The modes have Bose–Einstein statistics, and the structure is frozen at every temperature. Anharmonicity, the long free paths of sound waves, any electrons' heat and a film's interfaces are left out.", "known_error": "It usually reads low, and it failed its check on changes. For about 35 chalcogenide glasses and films at room temperature, it gave a median of about 0.75 of the measured value, and 0.6 to 1.15 for eight in ten. Most bulk selenides read about 0.7, as did Ge₂Sb₂Te₅, the best-measured film, while one laboratory's films and two Te-rich glasses mostly read high. It followed the changes among bulk Ge–Ga–Se glasses, but among like tellurides it did worse than assuming none. Other temperatures are unchecked, and many such glasses soften or crystallise below 600 K.", "at_300_k_w_per_m_k": 0.171, "along_x_y_and_z_at_300_k_w_per_m_k": [0.19, 0.16, 0.165], "by_temperature_w_per_m_k": {"100 K": 0.156, "150 K": 0.165, "200 K": 0.169, "250 K": 0.17, "300 K": 0.171, "400 K": 0.172, "500 K": 0.173, "600 K": 0.173}}, "run_times": ["r²SCAN+rVV10 relaxation, perturbation theory and Allen–Feldman sums in our DFT code (100 atoms): 1,121 s on 16 vCPUs (AMD EPYC)."]}